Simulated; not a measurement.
{"formula": "Ca2NpO5", "space_group": "Cmcm", "property": "magnetic ground state among collinear orders", "method": {"name": "r²SCAN", "program": "dft", "known_error": "On compounds of Ce, Yb and the actinides in our tests, it told rightly whether a magnet has a net moment or is an antiferromagnet in 29 of 41, and gave moments to 30 of 43 that have no magnetic order."}, "notes": ["The moments are spins alone, and a site's is that within a sphere whose radius is about 0.4 of its atom's shortest bond.", "A label such as O1 counts that element's sites, in the structure's order.", "The values with spin–orbit coupling rest on a further run, with no atom moved and the spins started along c. All the others leave it out. A small change in an actinide's spin doesn't show that the coupling matters little.", "A partly filled 5f shell has several states in r²SCAN, and a calculation can end in one that is up to 0.1 eV per atom above the lowest, with another gap and another ranking of the magnetic orders.", "The moments on neptunium are the spins alone, without the orbital moment, which opposes the spin and is usually as large or larger. The real moments on neptunium, and their order, may be quite different, or they may vanish.", "r²SCAN puts the filled 5f levels of neptunium too high and the empty ones too low, so the real gap may be much wider than r²SCAN's, as it was by 1.5 to 2 eV in our tests of three dioxides.", "With spin–orbit coupling a gap in r²SCAN is usually too narrow, so it needn't be nearer the real one than the gap without."], "caution": "Some of these results are doubtful; see the notes after them.", "structure": {"cell": {"a": 4.332, "b": 11.271, "c": 10.79}, "sites": [["Ca", "8f", 0, 0.1453, 0.0713], ["Np", "4c", 0, 0.8263, 0.25], ["O", "4c", 0, 0.2828, 0.25], ["O", "8f", 0, 0.0508, 0.6205], ["O", "8f", 0, 0.2892, 0.6033]], "relaxed_in": "r²SCAN", "starting_structure": "a calculated one from the Alexandria database"}, "values": {"magnetic_order": "antiferromagnetic", "kind_of_order_is_decided_in_this_method": false, "net_moment_μB_per_formula_unit": 0.0, "site_moments_μB": {"Np": [0.97, -0.97], "O1": [0.04, -0.04], "O2": [0.05, -0.05], "O3": [0.04, -0.04]}, "with_spin_orbit": {"sizes_of_spin_moments_μB": {"Np": 0.91}}, "without_it_on_the_same_k_points": {"sizes_of_spin_moments_μB": {"Np": 0.97}}, "list_of_orders": [{"order": "spins opposed in none of the Np–Np pairs at 4.33 Å, all at 6.04 Å and none at 6.06 Å", "energy_meV_per_magnetic_atom": -0.5}, {"order": "the ground state's order (spins opposed in none of the Np–Np pairs at 4.33 Å, none at 6.04 Å and all at 6.06 Å)", "energy_meV_per_magnetic_atom": -0.4}, {"order": "spins opposed in none of the Np–Np pairs at 4.33 Å, none at 6.04 Å and half at 6.06 Å", "energy_meV_per_magnetic_atom": -0.2}, {"order": "spins opposed in none of the Np–Np pairs at 4.33 Å, all at 6.04 Å and half at 6.06 Å", "energy_meV_per_magnetic_atom": -0.2}, {"order": "parallel spins", "energy_meV_per_magnetic_atom": 0}, {"order": "spins opposed in all of the Np–Np pairs at 4.33 Å, half at 6.04 Å and half at 6.06 Å", "energy_meV_per_magnetic_atom": 2.1}]}, "ground_state": {"method": "r²SCAN", "program": "dft", "energy_above_hull_meV_per_atom": 30}, "notes_on_the_results": {"notes": ["By their coarse meshes of k-points, the list's energies can be several meV off.", "The crystal lies 30 meV per atom above another structure of this formula, one built by analogy in space group P2_1/c.", "The magnetic order is undecided, since the lowest states are too close to rank with confidence. One of them has a net moment of 1.0 μB per formula unit, and the values are for another. Spins are parallel out to 6.04 Å, and opposed in all of the Np–Np pairs at 6.06 Å and in all at 6.67 Å. The spins form alternating (001) layers, 5.4 Å apart. The pairs that O bridges at over 140° are Np–O–Np at 4.33 Å (154°), all parallel.", "This is the lowest state found from 11 collinear starts. The list's distances and energies, per Np, are from rougher runs with fewer k-points, on the structure relaxed from parallel spins. With the full k-points, and relaxed only where that promised a gain, this state lies 0.4 meV per Np below parallel spins. Relaxing this order promised next to no gain, so its structure is the one to which the parallel start relaxed. The order that is lowest in the list has no final run to set against this one, so the pattern of the opposed spins is in doubt. In the rougher runs, an opposed order at +2.1 meV per Np has a gap in r²SCAN that is 0.09 eV wider than parallel spins'. The list leaves out further states, from +0.1 up."]}}